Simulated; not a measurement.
{"material": "amorphous Hf₅₀W₂₇La₂₃ oxide", "nominal_atomic_percent": {"Hf": 15.85, "La": 7.29, "O": 68.3, "W": 8.56}, "how_its_cells_were_made": "The learned potential PET-MAD-S 1.6 cooled 6 melts of about 101 atoms (starting temperature 4200 to 4500 K) at 93 to 99 K/ps, with its pressure corrected to DFT's, to 45% of their starting temperature, and then to 300 K in a few ps. VASP, in r²SCAN+rVV10 without spin, then relaxed each glass's atoms and volume at 0 K. Springs kept the hot anions from pairing. So fast a quench leaves more disorder than a real glass has, and the composition may really crystallise or unmix.", "cells": 6, "density": {"method": "The volume that VASP's r²SCAN+rVV10 gave after the learned potential's quench.", "known_error": "It was 4% from the measured density (root mean square) in 45 oxide glasses and dense films.", "g_per_cm3": 7.74}, "thermal_conductivity": {"method": "Calculated by the harmonic theory of Allen and Feldman, in r²SCAN+rVV10 without spin, by our plane-wave PAW DFT code. That relaxed each cell's atoms again at its volume, to 0.003 eV/Å, and found its force constants by perturbation theory, at 500 eV and Γ. They were interpolated to 4×4×4 wavevectors, with the long-ranged forces of the Born charges. A mode's diffusivity sums its couplings to the others by the heat flux, and we gave that sum's delta function a Gaussian's standard deviation of 0.98 to 1.1 meV, which is four spacings of the lower half of the modes. The modes have Bose–Einstein statistics, and the structure is frozen at every temperature. Anharmonicity, the long free paths of sound waves, any electrons' heat and a film's interfaces are left out.", "known_error": "It usually reads low, and it failed its check on films. For about 55 bulk oxide glasses at room temperature, it gave a median 0.8 of the measured value, and 0.65 to 1.1 for eight in ten. About a quarter of those were measured as diffusivities, which we multiplied by our own heat capacities. For 19 oxide and nitride films the median was 0.8 too, but that range was 0.5 to 1.6, and it predicted the changes between one laboratory's films no better than assuming none. In–Zn and In–Ga–Zn oxides read 0.45 to 0.75, and no oxide of Hf or Zr could be checked. Other temperatures are nearly unchecked, and the cold values can be much lower still, as Si₃N₄'s was at 100 K.", "numerical_tests": "In tests on three to fourteen oxide cells each, other k-points, a higher cutoff or HSE06 moved the value at 300 K by under 2%. Twice the atoms moved Al₂O₃'s by 2%, and SiO₂'s by −1 ± 8%. VASP's force constants, with our own sum, agreed within 3% in two cells.", "cautions": ["Some of these results are doubtful; see the notes after them."], "at_300_k_w_per_m_k": 0.658, "its_standard_error_over_the_cells": 0.01, "by_cell_at_300_k_w_per_m_k": {"1": 0.704, "2": 0.666, "3": 0.62, "4": 0.645, "5": 0.68, "6": 0.636}, "thermal_diffusivity_at_300_k_mm2_per_s": 0.292, "by_temperature_w_per_m_k": {"100 K": 0.355, "150 K": 0.469, "200 K": 0.553, "250 K": 0.614, "300 K": 0.658, "400 K": 0.715, "500 K": 0.748, "600 K": 0.768}, "notes_on_the_results": {"cautions": ["In cells 1 and 3, some interpolated modes away from Γ are imaginary, and are left out."]}}, "minimum_thermal_conductivity": {"method": "Cahill and Pohl's formula, for comparison, with the speeds of sound from Voigt's averages of VASP's r²SCAN+rVV10 elastic constants. For those a learned potential proposed how the ions follow a strain.", "known_error": "For about 75 oxides and nitrides, the value at 300 K was a median 1.0 times the measured one, and 0.7 to 1.6 for eight in ten. Such cells' Young's moduli average about a fifth under the measured ones, so the speeds are probably a tenth low.", "longitudinal_and_transverse_speeds_km_per_s": [4.12, 2.16], "at_300_k_w_per_m_k": 0.76, "at_high_temperature_w_per_m_k": 0.81}, "thermodynamics": {"method": "Our harmonic sums over the same r²SCAN+rVV10 modes of our DFT code, at constant volume.", "known_error": "They weren't checked against measurements. They leave out anharmonicity, expansion, the glass transition and the configurational entropy.", "heat_capacity_j_per_g_k": {"100 K": 0.134, "150 K": 0.191, "200 K": 0.234, "250 K": 0.267, "300 K": 0.291, "400 K": 0.323, "500 K": 0.341, "600 K": 0.353}, "vibrational_entropy_at_300_k_j_per_k_and_mole_of_atoms": 21.8, "zero_point_energy_mev_per_atom": 67.1}, "vibrations": {"method": "Our sums over the same harmonic r²SCAN+rVV10 modes and Allen–Feldman diffusivities of our DFT code, with the cells pooled. A participation ratio is 1 where all atoms share a mode's energy equally.", "known_error": "They weren't checked against measurements. In four cells of various glasses, VASP's wavenumbers agreed within about 5 cm⁻¹ (root mean square). So small a cell describes the lowest band poorly, and overstates a localised mode's participation ratio.", "columns": ["per cent of the modes", "their mean diffusivity in mm²/s", "per cent of the conductivity at 300 K", "their mean participation ratio at Γ", "per cent of the infrared intensity at Γ, by the Born charges of every cell"], "by_wavenumber_per_cm": {"0 to 100": [12.7, 0.465, 26.3, 0.25, 1.4], "100 to 200": [20.3, 0.302, 26.5, 0.32, 6.5], "200 to 300": [14.8, 0.226, 13.4, 0.35, 13.8], "300 to 400": [14.1, 0.263, 13.2, 0.32, 21.0], "400 to 500": [11.9, 0.236, 8.7, 0.25, 14.9], "500 to 600": [8.0, 0.235, 4.9, 0.19, 13.1], "600 to 700": [6.3, 0.262, 3.5, 0.19, 12.1], "700 to 800": [5.4, 0.257, 2.4, 0.17, 9.3], "800 to 900": [4.0, 0.19, 1.0, 0.12, 6.1], "900 to 1000": [2.4, 0.048, 0.1, 0.05, 1.8], "1000 to 1100": [0.2, 0.006, 0.0, 0.02, 0.1]}}, "dielectric_response": {"method": "Perturbation theory in r²SCAN+rVV10 by our DFT code, on a shifted 2×2×2 mesh, with the ions' part from the harmonic modes at Γ. One soft mode can dominate that part in a cell, so these are medians over every cell.", "known_error": "These weren't themselves checked against measurements. In 356 oxide cells both constants were a median 2% above those of a method in VASP, whose static constant erred by about 25% against measured oxides. That one was 1.6 to 1.8 times too high for five of nine films with much La or Zr, and only 0.4 to 0.6 of the four highest measured constants, those of Nb₂O₅, SrTa₂O₆, LaLuO₃ and a bismuth borate.", "electronic_dielectric_constant": 4.17, "static_dielectric_constant": 20.4, "mean_born_charges_e": {"Hf": 5.0, "La": 4.43, "O": -2.33, "W": 5.62}}, "run_times": ["r²SCAN+rVV10 relaxation, perturbation theory with a field and Allen–Feldman sums in our DFT code, 6 runs (99 to 104 atoms): 747 to 900 s each on 16 vCPUs (AMD EPYC)."]}